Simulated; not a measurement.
{"formula": "Ca3Mg2In4", "space_group": "C2/m", "property": "optical response and colour of a metal", "method": {"name": "r²SCAN", "program": "dft", "known_error": "In our tests on 21 metals, its reflectance near 633 nm missed the measured one by 4 percentage points in the median, but by 19 to 28 in copper, TiN and AuAl₂, and in an earlier test by 38 in VN."}, "notes": ["The spectrum is that of independent particles, without local fields or spin–orbit coupling. The free electrons' damping isn't calculated, but taken as 0.1 eV. The transitions between bands are smeared by 0.1 eV, and their lifetimes, which would smooth peaks and dips, are left out.", "A reflectance is a flat surface's at normal incidence, and the colour is that of its mirror reflection in daylight. They and ε are means over polarisations. The film is free-standing and has that mean ε, and the sunlight is AM1.5G. The sphere is far smaller than the wavelength, and a value for a range is a mean over photon energy. The dip is the lowest clear local minimum from 390 to 750 nm, and its place is only rough.", "The lowest plasmon is taken as the first energy at which ε₁ rises through zero with an ε₂ under 2, or under 5 if that zero is sharp. The strongest peak of energy loss can lie far higher. Over 8 eV ε₁ often grazes zero, so the plasmon can be many eV wide, and another zero could have counted. Its energy hasn't been tested against measurement."], "values": {"unscreened_plasma_energy_of_free_electrons_eV": 3.04, "least_unscreened_plasma_energy_over_polarisations_eV": 2.77, "polarisation_of_plasmon_and_onset": "in the direction in which the crystal conducts best", "lowest_plasmon_eV": 11.23, "interband_onset_eV": null, "reflectance_percent": {"450 nm": 60, "550 nm": 62, "633 nm": 66, "650 nm": 66}, "permittivity_at_633_nm": {"ε1": -9.0, "ε2": 23}, "dip_in_reflectance": {"wavelength_nm": 400, "reflectance_percent": 57}, "interband_ε2": {"0.5 eV": 33, "0.75 eV": 28, "1 eV": 32, "1.25 eV": 35, "1.5 eV": 42, "2 eV": 22, "3 eV": 12, "5 eV": 3.6}, "plasmonic_quality_−ε1/ε2_at_633_nm": 0.39, "colour_CIELAB": {"L*": 83, "a*": 2, "b*": 3, "C*": 3}, "sunlight_absorbed_by_an_opaque_piece_percent": 38, "daylight_through_a_10_nm_film_percent": 23, "width_of_hyperbolic_range_eV": 0.0, "absorption_of_a_small_sphere_in_water_um2_per_um3": {"400 to 700 nm": 17, "700 to 1350 nm": 3.1}, "mean_interband_ε2_from_800_to_2500_nm": 34}, "structure": {"cell": {"a": 11.42, "b": 5.009, "c": 9.494, "beta": 117.01}, "sites": [["Ca", "2a", 0, 0, 0], ["Ca", "4i", 0.3462, 0, 0.3262], ["Mg", "4i", 0.3513, 0, 0.6791], ["In", "4i", 0.0495, 0, 0.378], ["In", "4i", 0.2504, 0, 0.9144]], "relaxed_in": "r²SCAN", "starting_structure": "a calculated one from the Alexandria database"}, "ground_state": {"method": "r²SCAN", "program": "dft", "energy_above_hull_meV_per_atom": 21, "magnetic_order": "none"}, "notes_on_the_results": {"notes": ["The free electrons' plasma energy is 3.04 eV (3.4 at 25° from c, 3.0 at 52° from a and 2.8 along b). The plasmon is given for light polarised in the direction in which the crystal conducts best. That polarisation's ε₁ first rises through zero at 0.71 eV, but with an ε₂ of 25 that is too damped to count as a plasmon. The lowest zero that is sharp, or has little loss, is the plasmon at 11.23 eV.", "Up to 8 eV, the mean ε₂ of the transitions between bands has a local peak of 42 at 1.4 eV. For light polarised in the direction in which the crystal conducts best, the ε₂ of the transitions between bands is already over 1 at 0.3 eV, the lowest energy that is looked at, so no onset is given. A clear window, in which it stays under 1 just above the plasmon, is looked for only where the plasmon lies under 5 eV.", "At 633 nm, by axis, ε is −16 + 16i at 48° from a, −6.1 + 24i at 21° from c and −5.4 + 29i along b. Depending on the polarisation, the reflectance runs from 62 to 73%, a contrast of 11 points.", "The absorption of a small sphere of it in water has no strong, clear peak between 0.5 and 5 eV, but rises to 135 μm² per μm³ by 5 eV. The sphere's plasmon needs ε₁ near −3.5 and a small ε₂.", "From 1.30 eV to 1.74 eV, ε₁ is negative for one polarisation and positive for another, and that is the widest of several such stretches. But to count as hyperbolic it has to be larger in size than ε₂ in both, and no such range is 0.05 eV wide. Within that stretch it comes nearest at 1.48 eV, where ε is −24 + 49i at 46° from a and 19 + 39i along b."]}, "run_times": {"this_property": ["r²SCAN single point with independent-particle optics (9 atoms, 240 k-points, 120-point k-mesh for the optics, 134 bands, k·p interpolation between the k-points): 2.1 min on 4 vCPUs (AMD EPYC)."]}}